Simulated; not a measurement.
{"formula": "Bi2O3", "space_group": "Pbcn", "property": "effective masses", "method": {"name": "r²SCAN without spin–orbit coupling or phonons, as the bare bands' conductivity masses, averaged over each edge's carriers at 300 K", "program": "The DFT code and BoltzTraP2 26.3.1", "known_error": "In our tests against HSE06 with spin–orbit coupling, r²SCAN's mean masses were 8% off for the electrons of 12 semiconductors and 13% off for the holes of nine, which were mostly too light."}, "notes": ["A carrier's mass is the harmonic mean over directions.", "The distance to the next band is the least at one k-point, among the states within 0.1 eV of the edge.", "Spin–orbit coupling on its heavy atoms can change the masses markedly.", "Coordinates of k are in the reciprocal axes of the conventional cell.", "The remaining notes are on the crystal's structure and ground state.", "With spin–orbit coupling a gap in r²SCAN is usually too narrow, so it needn't be nearer the real one than the gap without."], "values": {"electron_mass_mₑ": 0.56, "electron_masses_by_direction_mₑ": {"along a": 0.4, "along c": 0.53, "along b": 1.0}, "electron_density_of_states_mass_mₑ": 0.61, "effective_density_of_conduction_states_at_300_K_per_cm3": 1.2e+19, "conduction_bottom_at": "Γ", "distance_to_the_next_conduction_band_eV": 0.39, "hole_mass_mₑ": 1.8, "hole_masses_by_direction_mₑ": {"along a": 1.0, "along c": 2.3, "along b": 4.1}, "hole_density_of_states_mass_mₑ": 3.5, "effective_density_of_valence_states_at_300_K_per_cm3": 1.6e+20, "valence_top_at": "near k = (0.33, 0, 0)", "distance_to_the_next_valence_band_eV": 0.0}, "structure": {"cell": {"a": 12.097, "b": 5.287, "c": 5.511}, "sites": [["Bi", "8d", 0.1248, 0.2052, 0.0533], ["O", "4c", 0, 0.9538, 0.25], ["O", "8d", 0.2006, 0.1166, 0.4098]], "relaxed_in": "r²SCAN", "starting_structure": "a calculated one from the Alexandria database"}, "ground_state": {"method": "r²SCAN", "program": "dft", "energy_above_hull_meV_per_atom": 6, "magnetic_order": "none"}, "notes_on_the_results": {"notes": ["The remaining notes are on the crystal's structure and ground state.", "The crystal lies 6 meV per atom above another structure of this formula, a measured one (COD 1526458) in space group P2_1/c.", "Without spin–orbit coupling, a wide gap in r²SCAN of an oxide of Bi is typically within about 10% of the measured edge of absorption."]}, "run_times": {"this_property": ["r²SCAN single point with band energies, 6 runs (20 atoms, 24 k-points): from 9 s (bands at 40 k-points) to 39 s (bands at 211 k-points) on 16 vCPUs, summing to 2.8 min.", "r²SCAN single point with band energies (20 atoms, 24 k-points, bands at 1 k-point): 10 s on 4 vCPUs (AMD EPYC).", "BoltzTraP2, band interpolation and Boltzmann transport (20 atoms, 6 bands, 651 irreducible k-points): 30 s on 4 vCPUs (AMD EPYC).", "Together these used 47 vCPU-minutes."]}}